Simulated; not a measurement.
{"formula": "FeRhSe2", "space_group": "P-4m2", "property": "magnetic ground state among collinear orders", "method": {"name": "r²SCAN+rVV10", "program": "dft", "known_error": "On metals of V to Ni other than oxides and halides in our tests, it told rightly whether a magnet has a net moment or is an antiferromagnet in 82 of 96, made strong magnets' net moments 14% too large on average, and gave moments to 13 of 22 that have no magnetic order. Its competing phases and elements may have used any of our builds. Put on one zero, their energies agreed within 0.13 meV per atom in nine of ten, but about one magnetic run in fifty ended in another state."}, "notes": ["The moments are spins alone, and a site's is that within a sphere whose radius is about 0.4 of its atom's shortest bond.", "Plain r²SCAN's moments in the antiferromagnetic metals that we tested were about right where the measured ones are large, but 1 to 2 μB too high where those are about 2 μB or less. Plain r²SCAN also gives moments, small or large, to many metals that have no magnetic order.", "Without a U, r²SCAN+rVV10 can turn an insulating sulfide or selenide with moments into a metal, as r²SCAN did GaV₄S₈ in our tests, though most such metals had no gap in HSE06 either."], "caution": "Some of these results are doubtful; see the notes after them.", "structure": {"cell": {"a": 3.754, "c": 5.677}, "sites": [["Fe", "1a", 0, 0, 0], ["Rh", "1b", 0.5, 0.5, 0], ["Se", "2g", 0, 0.5, 0.2775]], "relaxed_in": "r²SCAN+rVV10", "starting_structure": "a calculated one from the Alexandria database"}, "values": {"magnetic_order": "antiferromagnetic", "kind_of_order_is_decided_in_this_method": true, "net_moment_μB_per_formula_unit": 0.0, "site_moments_μB": {"Fe": [3.05, -3.05]}, "list_of_orders": [{"order": "spins opposed in half of the Fe–Fe pairs at 3.74 Å and none at 5.61 Å", "energy_meV_per_magnetic_atom": -249}, {"order": "spins opposed in half of the Fe–Fe pairs at 3.74 Å and half at 5.61 Å", "energy_meV_per_magnetic_atom": -248}, {"order": "the ground state's order (spins opposed in half of the Fe–Fe pairs at 3.74 Å and all at 5.61 Å)", "energy_meV_per_magnetic_atom": -248}, {"order": "spins opposed in 3/4 of the Fe–Fe pairs at 3.74 Å and none at 5.61 Å", "energy_meV_per_magnetic_atom": -223}, {"order": "spins opposed in all of the Fe–Fe pairs at 3.74 Å and none at 5.61 Å", "energy_meV_per_magnetic_atom": -193}, {"order": "parallel spins", "energy_meV_per_magnetic_atom": 0}]}, "ground_state": {"method": "r²SCAN+rVV10", "program": "dft", "energy_above_hull_meV_per_atom": 142}, "notes_on_the_results": {"notes": ["By their coarse meshes of k-points, the list's energies can be several meV off.", "Spins are opposed in half of the Fe–Fe pairs at 3.75 Å and in all at 5.31 Å. The spins form alternating (101) layers, 3.1 Å apart.", "This is the lowest state found from 14 collinear starts. The list's distances and energies, per Fe, are from rougher runs with fewer k-points, on the structure relaxed from parallel spins. With the two compared states relaxed and with the full k-points, this state lies 284 meV per Fe below parallel spins. The order that is lowest in the list has no final run to set against this one, so the pattern of the opposed spins is in doubt. The list leaves out further states, from −219 up.", "In its magnetic order, a distortion strains the crystal by up to 0.3% and shifts atoms by up to 0.05 Å, which is averaged out in the structure that is given. Before that averaging, Fe has 4 Se (2 at 2.42 and 2 at 2.48 Å)."]}}